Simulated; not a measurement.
{"formula": "MgSnP2O7", "space_group": "P2_1/c", "property": "spin–orbit splittings at the band edges", "method": {"name": "r²SCAN with spin–orbit coupling", "program": "dft", "known_error": "In our tests on 11 semiconductors with no atom heavier than tellurium, r²SCAN's split-off energies were typically 5% under the measured ones (in Carrier and Wei, arXiv:cond-mat/0403409), while its gaps are usually too narrow, and its spin splittings have had only one test against measurement (Sakano et al., arXiv:1205.3005)."}, "notes": ["The bands, and so the gap, were made self-consistent with spin–orbit coupling, with no atom moved.", "The crystal has an inversion, which with time reversal keeps every level twofold, so no band's spins are split.", "Coordinates of k are in the reciprocal axes of the conventional cell.", "The remaining notes are on the crystal's structure and ground state.", "The gap in r²SCAN is typically 20 to 30% too narrow, by our tests."], "caution": "The crystal's structure or ground state is in some doubt; see the notes after the results.", "values": {"r²SCAN_gap_without_the_coupling_eV": 4.09, "r²SCAN_gap_with_the_coupling_eV": 4.06, "valence_top_at": "zone-boundary point k = (0.5, 0.5, 0)", "conduction_bottom_at": "Γ", "valence_spin_splitting_meV": 0, "valence_spin_splitting_coefficient_α_eV_Å": 0, "conduction_spin_splitting_meV": 0, "conduction_spin_splitting_coefficient_α_eV_Å": 0}, "structure": {"cell": {"a": 6.971, "b": 9.402, "c": 9.316, "beta": 109.73}, "sites": [["Mg", "4e", 0.1881, 0.0564, 0.2941], ["Sn", "4e", 0.303, 0.1134, 0.9483], ["P", "4e", 0.0159, 0.7055, 0.9608], ["P", "4e", 0.4044, 0.7355, 0.7275], ["O", "4e", 0.0163, 0.5945, 0.8444], ["O", "4e", 0.011, 0.1435, 0.0991], ["O", "4e", 0.1504, 0.181, 0.4642], ["O", "4e", 0.2252, 0.6847, 0.0983], ["O", "4e", 0.3603, 0.5778, 0.7207], ["O", "4e", 0.4025, 0.2291, 0.3121], ["O", "4e", 0.4206, 0.696, 0.3776]], "relaxed_in": "r²SCAN", "starting_structure": "a calculated one from the Materials Project"}, "ground_state": {"method": "r²SCAN", "program": "dft", "energy_above_hull_meV_per_atom": 36, "magnetic_order": "none"}, "notes_on_the_results": {"notes": ["Without the coupling, neither edge is a threefold level that lies clear of the other bands, so no split-off energy is given.", "The remaining notes are on the crystal's structure and ground state.", "The crystal's relaxation moved far from the starting structure.", "Learned potentials relaxed some other structures of this formula and put them higher, and DFT didn't calculate them, so one may still be lower."]}, "run_times": {"this_property": ["r²SCAN+SOC single point with band energies (44 atoms, 20 k-points, with a search for the band edges over many further k-points): 64 s on 16 vCPUs (AMD EPYC)."]}}